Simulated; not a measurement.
{"formula": "K2PbCr2O8", "space_group": "R-3m", "property": "orbital make-up of the electronic states", "method": {"name": "r²SCAN, with Löwdin's projections of the states", "program": "our DFT code", "known_error": "In our tests on 61 crystals, our DFT code and VASP agreed within 0.05 eV on a centre and 1 point on a share nine times in ten, but another choice of orbitals often changes a share by 10 to 60% of itself, and typically moves a centre by 0.1 eV, or by 0.3 for an early metal's d and 0.7 for a metal's p."}, "notes": ["Our DFT code projects the states on free atoms' orbitals, made orthogonal by Löwdin's method, and our own script averages over energy, so counts and shares are approximate.", "A shell's centre is the mean energy of the middle 80% of its filled states, over all its element's atoms, and its marks are the means around their 10% and 90% points. Its count includes its share of the bonds, so a formally empty shell has one too.", "What a shell has below the lowest energy that is counted, as in the 2s bands of N, O and F, is left out, so its count can be short.", "Energies are from the valence-band top, and states are counted down to −12 eV, or −17 for K 3p and Pb 6s. A shell may have gaps between its marks, so its centre is a mean and needn't be a level. Weight in a distant band can pull a mark far out, and the centre too.", "The shares of the highest filled and the lowest empty state are means over any states that are degenerate with them. Those within 0.3 eV can differ, since a flatter band nearby can outweigh that state.", "The rest of the states lies in shells that aren't named, such as most elements' outer s, or in no orbital, as between the atoms. Most metals' empty p shells aren't projected on, so their neighbours' counts and shares take in part of that weight.", "These states are calculated without spin–orbit coupling, which would split Pb 6p.", "The remaining notes are on the crystal's structure and ground state.", "In a chromate or an alkali metal's vanadate, the gap in r²SCAN can be too wide, as four were by 15 to 23% in our tests.", "With spin–orbit coupling a gap in r²SCAN is usually too narrow, so it needn't be nearer the real one than the gap without."], "values": {"filled_shells": {"K 3p": {"electrons_per_atom": 6.0, "centre_eV": -11.05, "lower_mark_eV": -11.2, "upper_mark_eV": -10.9}, "Pb 6s": {"electrons_per_atom": 1.9, "centre_eV": -5.11, "lower_mark_eV": -6.6, "upper_mark_eV": -0.5}, "Pb 6p": {"electrons_per_atom": 0.7, "centre_eV": -3.23, "lower_mark_eV": -4.2, "upper_mark_eV": -1.1}, "Cr 3d": {"electrons_per_atom": 3.9, "centre_eV": -3.64, "lower_mark_eV": -4.2, "upper_mark_eV": -2.9}, "O 2p": {"electrons_per_atom": 4.7, "centre_eV": -2.06, "lower_mark_eV": -3.9, "upper_mark_eV": -0.5}}, "shares_within_0.3_eV_of_the_valence_band_top_percent": {"O 2p": 83, "Pb 6s": 11, "Cr 3d": 3, "the rest": 3}, "shares_within_0.3_eV_of_the_conduction_band_bottom_percent": {"Cr 3d": 53, "O 2p": 28, "Pb 6p": 14, "the rest": 5}, "shares_of_the_highest_filled_state_percent": {"O 2p": 84, "Pb 6s": 11, "Cr 3d": 3, "the rest": 2}, "shares_of_the_lowest_empty_state_percent": {"Cr 3d": 54, "O 2p": 23, "Pb 6p": 18, "the rest": 5}}, "structure": {"cell": {"a": 5.693, "c": 20.885}, "sites": [["K", "6c", 0, 0, 0.1983], ["Pb", "3a", 0, 0, 0], ["Cr", "6c", 0, 0, 0.4006], ["O", "6c", 0, 0, 0.3231], ["O", "18h", 0.1584, 0.8416, 0.5739]], "relaxed_in": "r²SCAN", "starting_structure": "a calculated one from the Materials Cloud three-dimensional crystals database, as copied in the data set Massive Atomic Diversity"}, "ground_state": {"method": "r²SCAN", "program": "our DFT code", "energy_above_hull_meV_per_atom": 0, "magnetic_order": "none"}, "notes_on_the_results": {"notes": ["The highest energy at which K 3p holds most of the states is −10.90 eV, and the next band begins 4.20 eV above that."]}, "run_times": {"this_property": ["Our DFT code, r²SCAN single point with density of states (13 atoms, 6×6×6 k-mesh, 12×12×12 k-mesh for the density of states): 20 s on 16 vCPUs (AMD EPYC)."]}}